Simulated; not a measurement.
{"formula": "La2Ag2Au", "space_group": "Amm2", "property": "plasma frequency and Fermi velocity", "method": {"name": "r²SCAN", "program": "The DFT code and BoltzTraP2 26.3.1", "known_error": "In our tests on 28 metals, its plasma frequencies missed the measured ones by 13% in the median and were mostly too high, most of all in the magnets Fe and FeSn, at 1.7 and 2.6 times the measured."}, "notes": ["BoltzTraP2 interpolated the bands from 704 irreducible k-points. The sums over the Fermi surface are at 300 K, without spin–orbit coupling. The plasma frequency is Drude's, unscreened. All electrons are taken to have one mean free path λ, which isn't calculated. Correlations that make electrons heavier are left out."], "values": {"plasma_frequency_eV": 3.67, "rms_fermi_velocity_1e5_m_per_s": 4.49, "resistivity_times_mean_free_path_1e-16_ohm_m2": 17.2, "lowest_plasma_frequency_eV": 3.54, "highest_plasma_frequency_eV": 3.74, "resistivity_times_mean_free_path_along_best_axis_1e-16_ohm_m2": 16.5, "resistivity_times_mean_free_path_along_worst_axis_1e-16_ohm_m2": 17.6}, "structure": {"cell": {"a": 3.877, "b": 4.435, "c": 15.087}, "sites": [["La", "2a", 0, 0, 0], ["La", "2a", 0, 0, 0.245], ["Ag", "2b", 0.5, 0, 0.43], ["Ag", "2b", 0.5, 0, 0.6217], ["Au", "2b", 0.5, 0, 0.8173]], "relaxed_in": "r²SCAN", "starting_structure": "a calculated one from the Alexandria database"}, "ground_state": {"method": "r²SCAN", "program": "dft", "energy_above_hull_meV_per_atom": 65, "magnetic_order": "none"}, "notes_on_the_results": {"notes": ["The plasma frequency is 3.74 eV along a, 3.73 along b and 3.54 along c, with a root mean square of 3.67. On their own k-mesh, these sums have 0.66 states per eV and atom at the Fermi level.", "The resistivity times λ is 16.5 × 10⁻¹⁶ Ω m² along b, 17.5 along c and 17.6 along a, with a harmonic mean of 17.2."]}, "run_times": {"this_property": ["r²SCAN single point with band energies, 2 runs (5 atoms, 336 k-points): 20 s (bands at 110 k-points) and 29 s (bands at 288 k-points) on 4 vCPUs (AMD EPYC).", "r²SCAN single point with band energies, 3 runs (5 atoms, 336 k-points): from 14 s (bands at 320 k-points) to 16 s (bands at 704 k-points) on 16 vCPUs (AMD EPYC), summing to 45 s.", "BoltzTraP2, band interpolation and Boltzmann transport, 3 runs (5 atoms, 6 bands): from 5 s (110 irreducible k-points) to 6 s (704 irreducible k-points) on 4 vCPUs (Intel Xeon), summing to 16 s.", "Together these used 16 vCPU-minutes."]}}